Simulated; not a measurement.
{"material": "Si₀.₀₃₁₂₅Ge₀.₉₆₈₇₅/Al₀.₆₂₅Ga₀.₃₇₅P₀.₇₅Sb₀.₂₅ on ZnS₀.₆₂₅Te₀.₃₇₅(110)", "family": "junctions between semiconductors of different families", "design": {"substrate": "ZnS0.625Te0.375", "face": "110", "first": "Si0.03125Ge0.96875", "second": "Al0.625Ga0.375P0.75Sb0.25"}, "junction": "Si₀.₀₃₁₂₅Ge₀.₉₆₈₇₅/Al₀.₆₂₅Ga₀.₃₇₅P₀.₇₅Sb₀.₂₅ on ZnS₀.₆₂₅Te₀.₃₇₅(110)", "substrate": "ZnS0.625Te0.375", "face": "110", "method": "VASP. Each layer is strained to the substrate's lattice and relaxed in r²SCAN+rVV10. Its band edges are HSE06's, plus the shift that spin–orbit coupling gives the valence edge in r²SCAN. A superlattice of the two, relaxed in r²SCAN, lines them up. An alloy's conduction edge is the centre of its lowest unfolded valley. Its valence edge comes from the centre of its cell's three top levels, split again by the standard three-band formula, with its parents' calculated splitting under this strain and the cell's own strength of spin–orbit coupling.", "check_against_measurements": {"summary": "Against 14 measured junctions between families, the barrier for holes missed by 0.38 eV on average and by up to 0.75. Ten have germanium or its tin alloy as one side, six of them from one laboratory, and all ten steps came out too large in size. Only two join a III–V to a II–VI, and both came out about 0.2 eV too small. The other two, with silicon and copper chloride, came out 0.6 eV too small, and silicon-rich layers were left out of these rules after that was seen. Ten were measured on (001), where the offset depends on the interface's make-up, and all were calculated on (110). Barriers for electrons missed by 0.34 on average, their changes were no better than predicting none, and the gaps weren't scored.", "properties": {"barrier for holes": {"bar": "missed, with values 0.38 eV off on average against a bar of 0.34, though its error in a change is 0.17 where predicting no change has 0.49", "least_change_taken_as_resolved": "0.65 eV"}}, "failed": {"barrier for electrons": "an error in a change of 0.34 eV, against a bar of 0.17 and 0.33 for predicting no change"}}, "limits": "The atoms are at rest and the interfaces abrupt. Each layer is taken as coherent and uniform, whether or not it could be grown so. This method's gaps are mostly too small, by up to about 0.3 eV in cubic III–V compounds, 0.5 in cubic II–VI ones and 0.9 in ZnO, so it can close a narrow gap that is really open. Real interfaces between families mix and dope each other, which is left out. Against the centre of the top levels in cells of 256 atoms, in r²SCAN without spin–orbit coupling, an alloy's valence edge was mostly within 0.04 eV, but up to 0.12 too low in alloys of very unlike anions, whose highest, partly localised level lay up to 0.18 above it. The small cell also mixes the valleys, so the conduction edge can lie 0.3 eV above the cell's lowest level, and is then uncertain by about 0.1.", "definition": "A barrier is the step in energy that a carrier meets in passing from the first layer into the second, as the mean of the superlattice's two interfaces. For electrons it is the second layer's conduction edge less the first's, and for holes the first layer's valence edge less the second's.", "barriers_eV": {"HSE06": {"electrons": 0.044, "holes": 0.804}, "HSE06 with spin–orbit coupling": {"electrons": 0.044, "holes": 0.792}}, "alignment_as_calculated": "of type I, with both carriers in the first layer, though its smaller barrier is near enough to zero for the method's error to change the type", "first_layer": {"material": "Si0.03125Ge0.96875", "cell": "one special quasirandom structure of 32 atoms", "unstrained_a_by_Vegards_law_A": 5.643, "mean_strain_in_plane_percent": -0.05, "strain_along_growth_axis_percent": 0.03, "mean_tensile_stress_in_plane_GPa": -0.1, "mean_bond_lengths_A": {"Ge–Ge": 2.445, "Si–Ge": 2.407}, "band_gap_eV": {"HSE06": 0.834, "HSE06 with spin–orbit coupling": 0.742}, "HSE06_valleys_above_conduction_edge_eV": {"L": [0.01, 0.01, 0.0, 0.0], "Γ": [0.16], "Δ": [0.21, 0.21, 0.2], "X": [0.38, 0.38, 0.37]}, "splitting_of_top_two_valence_bands_from_its_parents_under_this_strain_eV": 0.005, "small_cells_own_highest_level_above_the_valence_edge_eV": -0.0, "structure_before_relaxing": {"cell_A": [[7.976, 0.0, 0.0], [0.0, 11.28, 0.0], [0.0, 0.0, 7.983]], "symbols": ["Si", "Ge", "Ge", "Ge", "Ge", "Ge", "Ge", "Ge", "Ge", "Ge", "Ge", "Ge", "Ge", "Ge", "Ge", "Ge", "Ge", "Ge", "Ge", "Ge", "Ge", "Ge", "Ge", "Ge", "Ge", "Ge", "Ge", "Ge", "Ge", "Ge", "Ge", "Ge"], "positions_A": [[0.0, 0.0, 0.998], [0.0, 1.41, 2.994], [1.994, 2.82, 2.994], [1.994, 4.23, 0.998], [0.0, 0.0, 4.989], [0.0, 1.41, 6.985], [1.994, 2.82, 6.985], [1.994, 4.23, 4.989], [0.0, 5.64, 0.998], [0.0, 7.05, 2.994], [1.994, 8.46, 2.994], [1.994, 9.87, 0.998], [0.0, 5.64, 4.989], [0.0, 7.05, 6.985], [1.994, 8.46, 6.985], [1.994, 9.87, 4.989], [3.988, 0.0, 0.998], [3.988, 1.41, 2.994], [5.982, 2.82, 2.994], [5.982, 4.23, 0.998], [3.988, 0.0, 4.989], [3.988, 1.41, 6.985], [5.982, 2.82, 6.985], [5.982, 4.23, 4.989], [3.988, 5.64, 0.998], [3.988, 7.05, 2.994], [5.982, 8.46, 2.994], [5.982, 9.87, 0.998], [3.988, 5.64, 4.989], [3.988, 7.05, 6.985], [5.982, 8.46, 6.985], [5.982, 9.87, 4.989]]}, "structure_after_relaxing": {"cell_A": [[7.976, 0.0, 0.0], [0.0, 11.28, 0.0], [0.0, 0.0, 7.983]], "symbols": ["Si", "Ge", "Ge", "Ge", "Ge", "Ge", "Ge", "Ge", "Ge", "Ge", "Ge", "Ge", "Ge", "Ge", "Ge", "Ge", "Ge", "Ge", "Ge", "Ge", "Ge", "Ge", "Ge", "Ge", "Ge", "Ge", "Ge", "Ge", "Ge", "Ge", "Ge", "Ge"], "positions_A": [[0.0, -0.0, 0.998], [-0.0, 1.386, 2.966], [1.989, 2.814, 2.989], [1.994, 4.23, 0.998], [-0.0, 0.0, 4.989], [0.0, 1.386, 7.012], [1.989, 2.814, 6.989], [1.989, 4.223, 4.989], [-0.0, 5.64, 0.998], [0.0, 7.05, 2.994], [1.99, 8.467, 2.989], [1.967, 9.892, 0.998], [0.0, 5.64, 4.989], [-0.0, 7.05, 6.985], [1.99, 8.467, 6.989], [1.993, 9.87, 4.989], [3.988, 0.0, 0.998], [3.988, 1.41, 2.993], [5.987, 2.814, 2.989], [5.982, 4.23, 0.998], [3.988, 0.001, 4.989], [3.988, 1.41, 6.985], [5.987, 2.814, 6.989], [5.987, 4.223, 4.989], [3.988, 5.641, 0.998], [3.988, 7.057, 2.989], [5.987, 8.467, 2.989], [6.01, 9.892, 0.998], [3.988, 5.64, 4.989], [3.988, 7.057, 6.989], [5.987, 8.467, 6.989], [5.983, 9.87, 4.989]]}}, "second_layer": {"material": "Al0.625Ga0.375P0.75Sb0.25", "cell": "one special quasirandom structure of 32 atoms", "unstrained_a_by_Vegards_law_A": 5.626, "mean_strain_in_plane_percent": 0.25, "strain_along_growth_axis_percent": -0.15, "mean_tensile_stress_in_plane_GPa": 0.6, "mean_bond_lengths_A": {"Al–P": 2.396, "Al–Sb": 2.592, "Ga–P": 2.39, "Ga–Sb": 2.586}, "band_gap_eV": {"HSE06": 1.683, "HSE06 with spin–orbit coupling": 1.578}, "HSE06_valleys_above_conduction_edge_eV": {"X": [0.01, 0.0, 0.0], "Δ": [0.09, 0.09, 0.06], "L": [0.54, 0.55, 0.61, 0.6], "Γ": [0.79]}, "splitting_of_top_two_valence_bands_from_its_parents_under_this_strain_eV": 0.019, "small_cells_own_highest_level_above_the_valence_edge_eV": 0.226, "structure_before_relaxing": {"cell_A": [[7.976, 0.0, 0.0], [0.0, 11.28, 0.0], [0.0, 0.0, 7.945]], "symbols": ["Al", "P", "Al", "P", "Al", "Sb", "Al", "P", "Al", "P", "Al", "P", "Al", "Sb", "Ga", "Sb", "Al", "P", "Al", "P", "Al", "P", "Ga", "P", "Ga", "P", "Ga", "P", "Ga", "P", "Ga", "Sb"], "positions_A": [[0.0, 0.0, 0.993], [0.0, 1.41, 2.979], [1.994, 2.82, 2.979], [1.994, 4.23, 0.993], [0.0, 0.0, 4.965], [0.0, 1.41, 6.951], [1.994, 2.82, 6.951], [1.994, 4.23, 4.965], [0.0, 5.64, 0.993], [0.0, 7.05, 2.979], [1.994, 8.46, 2.979], [1.994, 9.87, 0.993], [0.0, 5.64, 4.965], [0.0, 7.05, 6.951], [1.994, 8.46, 6.951], [1.994, 9.87, 4.965], [3.988, 0.0, 0.993], [3.988, 1.41, 2.979], [5.982, 2.82, 2.979], [5.982, 4.23, 0.993], [3.988, 0.0, 4.965], [3.988, 1.41, 6.951], [5.982, 2.82, 6.951], [5.982, 4.23, 4.965], [3.988, 5.64, 0.993], [3.988, 7.05, 2.979], [5.982, 8.46, 2.979], [5.982, 9.87, 0.993], [3.988, 5.64, 4.965], [3.988, 7.05, 6.951], [5.982, 8.46, 6.951], [5.982, 9.87, 4.965]]}, "structure_after_relaxing": {"cell_A": [[7.976, 0.0, 0.0], [0.0, 11.28, 0.0], [0.0, 0.0, 7.945]], "symbols": ["Al", "P", "Al", "P", "Al", "Sb", "Al", "P", "Al", "P", "Al", "P", "Al", "Sb", "Ga", "Sb", "Al", "P", "Al", "P", "Al", "P", "Ga", "P", "Ga", "P", "Ga", "P", "Ga", "P", "Ga", "Sb"], "positions_A": [[-0.003, -0.133, 1.124], [-0.0, 1.507, 2.888], [2.031, 2.836, 2.948], [2.042, 4.238, 1.032], [0.005, 0.136, 4.787], [0.005, 1.469, 6.995], [2.13, 2.974, 6.97], [2.04, 4.233, 4.918], [-0.005, 5.461, 1.115], [-0.011, 6.965, 2.929], [2.013, 8.291, 2.844], [2.043, 9.862, 1.06], [-0.004, 5.518, 4.822], [0.0, 6.984, 6.979], [2.124, 8.457, 7.097], [2.054, 9.859, 4.926], [3.99, 0.018, 1.032], [3.987, 1.488, 2.926], [5.945, 2.833, 2.953], [5.932, 4.233, 1.032], [3.988, 0.296, 4.959], [3.988, 1.497, 7.016], [5.867, 2.955, 6.975], [5.935, 4.229, 4.926], [3.993, 5.61, 1.015], [3.986, 6.97, 2.934], [5.945, 8.307, 2.869], [5.934, 9.856, 1.061], [3.991, 5.664, 4.94], [3.988, 6.989, 7.001], [5.853, 8.452, 7.101], [5.93, 9.866, 4.937]]}}, "superlattice_before_relaxing": {"cell_A": [[7.976, 0.0, 0.0], [0.0, 11.28, 0.0], [0.0, 0.0, 31.854]], "symbols": ["Si", "Ge", "Ge", "Ge", "Ge", "Ge", "Ge", "Ge", "Ge", "Ge", "Ge", "Ge", "Ge", "Ge", "Ge", "Ge", "Ge", "Ge", "Ge", "Ge", "Ge", "Ge", "Ge", "Ge", "Ge", "Ge", "Ge", "Ge", "Ge", "Ge", "Ge", "Ge", "Si", "Ge", "Ge", "Ge", "Ge", "Ge", "Ge", "Ge", "Ge", "Ge", "Ge", "Ge", "Ge", "Ge", "Ge", "Ge", "Ge", "Ge", "Ge", "Ge", "Ge", "Ge", "Ge", "Ge", "Ge", "Ge", "Ge", "Ge", "Ge", "Ge", "Ge", "Ge", "Al", "P", "Al", "P", "Al", "Sb", "Al", "P", "Al", "P", "Al", "P", "Al", "Sb", "Ga", "Sb", "Al", "P", "Al", "P", "Al", "P", "Ga", "P", "Ga", "P", "Ga", "P", "Ga", "P", "Ga", "Sb", "Al", "P", "Al", "P", "Al", "Sb", "Al", "P", "Al", "P", "Al", "P", "Al", "Sb", "Ga", "Sb", "Al", "P", "Al", "P", "Al", "P", "Ga", "P", "Ga", "P", "Ga", "P", "Ga", "P", "Ga", "Sb"], "positions_A": [[0.0, 11.28, 0.998], [7.976, 1.386, 2.966], [1.989, 2.814, 2.989], [1.994, 4.23, 0.998], [7.976, 0.0, 4.989], [7.976, 1.386, 7.012], [1.989, 2.814, 6.989], [1.989, 4.223, 4.989], [7.976, 5.64, 0.998], [0.0, 7.05, 2.994], [1.99, 8.467, 2.989], [1.967, 9.892, 0.998], [7.976, 5.64, 4.989], [7.976, 7.05, 6.985], [1.99, 8.467, 6.989], [1.993, 9.87, 4.989], [3.988, 0.0, 0.998], [3.988, 1.41, 2.993], [5.987, 2.814, 2.989], [5.982, 4.23, 0.998], [3.988, 0.001, 4.989], [3.988, 1.41, 6.985], [5.987, 2.814, 6.989], [5.987, 4.223, 4.989], [3.988, 5.641, 0.998], [3.988, 7.057, 2.989], [5.987, 8.467, 2.989], [6.01, 9.892, 0.998], [3.988, 5.64, 4.989], [3.988, 7.057, 6.989], [5.987, 8.467, 6.989], [5.983, 9.87, 4.989], [0.0, 11.28, 8.98], [7.976, 1.386, 10.948], [1.989, 2.814, 10.972], [1.994, 4.23, 8.98], [7.976, 0.0, 12.972], [7.976, 1.386, 14.995], [1.989, 2.814, 14.972], [1.989, 4.223, 12.972], [7.976, 5.64, 8.98], [0.0, 7.05, 10.976], [1.99, 8.467, 10.972], [1.967, 9.892, 8.98], [7.976, 5.64, 12.972], [7.976, 7.05, 14.967], [1.99, 8.467, 14.972], [1.993, 9.87, 12.972], [3.988, 0.0, 8.98], [3.988, 1.41, 10.976], [5.987, 2.814, 10.972], [5.982, 4.23, 8.98], [3.988, 0.001, 12.972], [3.988, 1.41, 14.968], [5.987, 2.814, 14.972], [5.987, 4.223, 12.972], [3.988, 5.641, 8.98], [3.988, 7.057, 10.972], [5.987, 8.467, 10.972], [6.01, 9.892, 8.98], [3.988, 5.64, 12.972], [3.988, 7.057, 14.972], [5.987, 8.467, 14.972], [5.983, 9.87, 12.972], [7.973, 11.147, 17.089], [7.976, 1.507, 18.854], [2.031, 2.836, 18.914], [2.042, 4.238, 16.997], [0.005, 0.136, 20.753], [0.005, 1.469, 22.961], [2.13, 2.974, 22.935], [2.04, 4.233, 20.883], [7.971, 5.461, 17.08], [7.965, 6.965, 18.894], [2.013, 8.291, 18.81], [2.043, 9.862, 17.025], [7.972, 5.518, 20.788], [0.0, 6.984, 22.945], [2.124, 8.457, 23.063], [2.054, 9.859, 20.891], [3.99, 0.018, 16.997], [3.987, 1.488, 18.892], [5.945, 2.833, 18.918], [5.932, 4.233, 16.997], [3.988, 0.296, 20.925], [3.988, 1.497, 22.982], [5.867, 2.955, 22.94], [5.935, 4.229, 20.891], [3.993, 5.61, 16.981], [3.986, 6.97, 18.9], [5.945, 8.307, 18.834], [5.934, 9.856, 17.027], [3.991, 5.664, 20.905], [3.988, 6.989, 22.966], [5.853, 8.452, 23.067], [5.93, 9.866, 20.902], [7.973, 11.147, 25.034], [7.976, 1.507, 26.798], [2.031, 2.836, 26.858], [2.042, 4.238, 24.942], [0.005, 0.136, 28.697], [0.005, 1.469, 30.905], [2.13, 2.974, 30.879], [2.04, 4.233, 28.828], [7.971, 5.461, 25.025], [7.965, 6.965, 26.838], [2.013, 8.291, 26.754], [2.043, 9.862, 24.97], [7.972, 5.518, 28.732], [0.0, 6.984, 30.889], [2.124, 8.457, 31.007], [2.054, 9.859, 28.836], [3.99, 0.018, 24.941], [3.987, 1.488, 26.836], [5.945, 2.833, 26.863], [5.932, 4.233, 24.942], [3.988, 0.296, 28.869], [3.988, 1.497, 30.926], [5.867, 2.955, 30.885], [5.935, 4.229, 28.836], [3.993, 5.61, 24.925], [3.986, 6.97, 26.844], [5.945, 8.307, 26.779], [5.934, 9.856, 24.971], [3.991, 5.664, 28.85], [3.988, 6.989, 30.91], [5.853, 8.452, 31.011], [5.93, 9.866, 28.847]]}, "superlattice_after_relaxing": {"cell_A": [[7.976, 0.0, 0.0], [0.0, 11.28, 0.0], [0.0, 0.0, 31.854]], "symbols": ["Si", "Ge", "Ge", "Ge", "Ge", "Ge", "Ge", "Ge", "Ge", "Ge", "Ge", "Ge", "Ge", "Ge", "Ge", "Ge", "Ge", "Ge", "Ge", "Ge", "Ge", "Ge", "Ge", "Ge", "Ge", "Ge", "Ge", "Ge", "Ge", "Ge", "Ge", "Ge", "Si", "Ge", "Ge", "Ge", "Ge", "Ge", "Ge", "Ge", "Ge", "Ge", "Ge", "Ge", "Ge", "Ge", "Ge", "Ge", "Ge", "Ge", "Ge", "Ge", "Ge", "Ge", "Ge", "Ge", "Ge", "Ge", "Ge", "Ge", "Ge", "Ge", "Ge", "Ge", "Al", "P", "Al", "P", "Al", "Sb", "Al", "P", "Al", "P", "Al", "P", "Al", "Sb", "Ga", "Sb", "Al", "P", "Al", "P", "Al", "P", "Ga", "P", "Ga", "P", "Ga", "P", "Ga", "P", "Ga", "Sb", "Al", "P", "Al", "P", "Al", "Sb", "Al", "P", "Al", "P", "Al", "P", "Al", "Sb", "Ga", "Sb", "Al", "P", "Al", "P", "Al", "P", "Ga", "P", "Ga", "P", "Ga", "P", "Ga", "P", "Ga", "Sb"], "positions_A": [[-0.001, 11.245, 1.09], [7.979, 1.457, 2.987], [2.0, 2.895, 3.011], [2.044, 4.272, 0.998], [7.977, 0.104, 5.034], [7.976, 1.483, 7.053], [1.989, 2.909, 7.03], [1.98, 4.307, 5.016], [7.982, 5.58, 1.169], [-0.001, 7.163, 3.03], [2.001, 8.587, 3.048], [2.015, 9.936, 1.009], [7.976, 5.745, 5.025], [7.976, 7.135, 7.03], [1.99, 8.55, 7.043], [1.984, 9.962, 5.054], [3.989, 0.131, 0.982], [3.987, 1.498, 3.017], [5.978, 2.888, 3.009], [5.932, 4.285, 1.007], [3.988, 0.074, 5.013], [3.988, 1.502, 7.006], [5.987, 2.909, 7.028], [5.997, 4.307, 5.012], [3.982, 5.743, 1.049], [3.989, 7.183, 3.025], [5.975, 8.587, 3.05], [5.961, 9.935, 1.012], [3.988, 5.715, 4.996], [3.988, 7.136, 7.007], [5.986, 8.551, 7.044], [5.993, 9.963, 5.056], [-0.0, 11.367, 9.01], [7.976, 1.472, 10.97], [1.988, 2.902, 11.031], [1.996, 4.317, 9.031], [7.975, 0.1, 12.991], [7.973, 1.396, 15.055], [1.994, 2.825, 15.014], [1.988, 4.308, 13.045], [7.976, 5.724, 9.019], [-0.001, 7.13, 11.01], [1.989, 8.55, 11.026], [1.968, 9.979, 9.032], [7.975, 5.74, 13.014], [7.974, 7.075, 15.053], [1.989, 8.505, 14.99], [1.994, 9.966, 13.021], [3.988, 0.092, 9.01], [3.987, 1.498, 11.011], [5.987, 2.902, 11.03], [5.98, 4.316, 9.03], [3.987, 0.102, 13.016], [3.987, 1.392, 15.091], [5.978, 2.826, 15.013], [5.985, 4.309, 13.043], [3.988, 5.729, 9.008], [3.987, 7.138, 11.004], [5.985, 8.55, 11.028], [6.008, 9.979, 9.034], [3.987, 5.731, 13.01], [3.987, 7.075, 15.055], [5.984, 8.507, 14.993], [5.979, 9.966, 13.023], [7.974, 11.166, 17.012], [7.976, 1.442, 18.837], [2.017, 2.764, 18.894], [1.994, 4.167, 16.969], [0.007, 0.041, 20.711], [0.005, 1.376, 22.922], [2.126, 2.885, 22.894], [2.045, 4.156, 20.856], [7.972, 5.502, 16.947], [7.969, 6.861, 18.869], [2.003, 8.178, 18.763], [1.988, 9.779, 16.997], [7.973, 5.421, 20.76], [0.0, 6.907, 22.904], [2.123, 8.38, 23.008], [2.065, 9.778, 20.826], [3.987, -0.131, 17.053], [3.987, 1.421, 18.886], [5.958, 2.761, 18.899], [5.979, 4.163, 16.97], [3.99, 0.226, 20.908], [3.987, 1.415, 22.961], [5.869, 2.867, 22.901], [5.93, 4.151, 20.865], [3.99, 5.509, 16.943], [3.987, 6.86, 18.878], [5.96, 8.194, 18.781], [5.984, 9.778, 16.998], [3.993, 5.59, 20.892], [3.989, 6.916, 22.94], [5.854, 8.377, 23.012], [5.923, 9.784, 20.836], [7.973, 11.064, 25.002], [7.976, 1.415, 26.777], [2.028, 2.745, 26.789], [2.039, 4.157, 24.888], [0.006, 0.038, 28.681], [-0.003, 1.453, 30.865], [2.141, 2.941, 30.787], [2.035, 4.155, 28.731], [7.973, 5.386, 24.988], [7.967, 6.89, 26.805], [2.011, 8.215, 26.702], [2.041, 9.782, 24.917], [7.972, 5.428, 28.691], [0.001, 6.945, 30.836], [2.135, 8.403, 30.985], [2.055, 9.772, 28.787], [3.99, -0.068, 24.904], [3.989, 1.405, 26.789], [5.948, 2.745, 26.798], [5.937, 4.153, 24.891], [3.993, 0.196, 28.812], [3.998, 1.478, 30.823], [5.855, 2.956, 30.824], [5.941, 4.15, 28.745], [3.993, 5.529, 24.889], [3.985, 6.896, 26.803], [5.946, 8.229, 26.724], [5.936, 9.776, 24.917], [3.993, 5.569, 28.795], [3.987, 6.939, 30.844], [5.842, 8.397, 30.99], [5.934, 9.773, 28.798]]}, "run_times": ["r²SCAN+rVV10 relaxation of a strained layer in VASP, 2 runs (32 atoms): 1,462 to 2,341 s each on 16 vCPUs (AMD EPYC).", "r²SCAN and HSE06 levels of a strained layer in VASP, 2 runs (32 atoms): 1,197 to 4,197 s each on 16 vCPUs (AMD EPYC, Intel Xeon).", "r²SCAN levels of a strained layer, without and with spin–orbit coupling, in VASP, 2 runs (32 atoms): 437 to 565 s each on 16 vCPUs (AMD EPYC).", "r²SCAN relaxation of the superlattice in VASP (128 atoms): 2,314 s on 60 vCPUs (AMD EPYC)."]}